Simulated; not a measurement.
{"film": "amorphous In–Ga–Zn oxide (In:Ga:Zn = 3:1:2)", "defect": "one H in an oxygen vacancy", "method": "Plane-wave PAW DFT in VASP 6.6.1, with the potentials In_d, Ga_d_GW, Zn, O and H, at 450 eV, in a periodic amorphous cell of about 72 metal atoms, made self-consistent at the one k-point (¼, ¼, ¼). Each run begins with a rough one in PBEsol, which in a charged cell gives a BRMIX warning, as it starts from neutral atoms. Every run is a single point at a structure that r²SCAN relaxed in our DFT code, in a cell that a learned potential had quenched. A defect's structure is a minimum from a search about one site. It needn't be the lowest there, nor its charge the stable one. The cell has one defect for about 100 O, and a uniform background cancels any charge. Its O are matched to the perfect film's by the least movement, which also names any vacant site, and a distance from the defect is from the nearest of that site and its H. r²SCAN and LAK are meta-GGAs, and HSE06 is a screened hybrid. A shift is a core electron's binding energy, as XPS sees it, less its element's mean in the perfect cell. An initial-state shift has no hole, and is that of the depth of r²SCAN's 1s level, for the metals too. A shift with the hole comes from the cost in total energy of taking an electron from one atom's O 1s, In 3d, Ga 2p or Zn 2p shell and out of the cell, while the valence electrons relax, without spin, and the atoms and the other core electrons are held. That cost less the 1s level's depth is set against its mean over eight O, or two atoms of that metal, drawn at random from the perfect cell, and the difference is added to the initial-state shift. A defect's cell is aligned with the perfect one on the levels of the half of the atoms that lie furthest from the defect. The atoms described are any hydroxyl's O, the nearest metal to any H on metal and, where electrons are trapped, the nearby metal or pair of metals whose spheres gain most s electrons in r²SCAN. Beside an H, those must also match the metals that hold the electrons in our DFT code. If that leaves no O or no metal, the most changed one is added, which is that within 4 Å whose 1s level the defect moves most, up or down. In, Ga and Zn count as bonded to O within 2.65, 2.35 and 2.5 Å, and to H within 2.45, 2.2 and 2.25, and H to O within 1.3.", "film's_making": "The film is modelled by 7 cubic, periodic and stoichiometric cells of 168 atoms, with no surface and no hydrogen of their own. A learned potential cooled each from a melt, at 10 K/ps from 1,900 to 700 K, at no pressure. 1 more of this film's cells was dropped for beginning to crystallise. r²SCAN relaxed the cells to zero pressure, though a cube keeps a shear stress of about 1 GPa, and aged them: it put a vacancy (neutral, and +2) or a proton at each O, or a hydride beside each metal atom, relaxed, undid that and relaxed again, and kept any form that was over 0.04 eV lower with no O–O or metal–metal bond. A wider search can still find lower ones. A sputtered or ALD film isn't made so, and its structure may differ.", "known_errors": "An initial-state shift can have the wrong sign beside a defect: in our first 450 or so defects, r²SCAN's hole added 0.4 to 1.0 eV at a hydroxyl, and took 0.3 to 1.0 eV from a metal with trapped electrons, 0.2 ± 0.1 from a hydride's metal and 0.1 ± 0.2 from an O beside a vacancy. Beside a charged defect that was alone, with no free carriers, the shifts would be roughly 0.2 eV higher for each positive charge and lower for each negative one, which can be 100% of them, and that isn't added. The few drawn atoms leave the zero of the shifts with a hole unsure by about 0.04 eV, or 8% of a shift of 0.5 eV. In five defects' cells, a cutoff of 600 eV or four k-points moved r²SCAN's shifts by at most 0.01 eV, or 2% of their mean size. Between gases, such shifts were within about 5% of those of PySCF with all electrons, though each metal had only two or three gases. No larger cell was tried, and no second code has repeated a film.", "lab_check": "Against hydroxyls' measured O 1s shifts in eight crystalline hydroxides and oxyhydroxides, r²SCAN's were 14% (0.16 eV) off on average, mostly too small, which passes our bar of 25%. LAK's and HSE06's were 12% off. In amorphous InGaZnO₄, ZnGa₂O₄ and ZnAl₂O₄, seven separations of O 1s from a metal's line, less the same in that metal's own oxide, were 92% (0.23 eV) off in r²SCAN, which misses that bar, though the sources themselves scatter by 0.1 to 0.3 eV. The shifts of metal–metal bonds in GaSe and InSe had the right sign and were 33% too small, but are too few for a test. No shift at a vacancy or a hydride was checked.", "series": "XPS shifts: single H atoms in oxygen vacancies in amorphous In–Ga–Zn oxide (In:Ga:Zn = 3:1:2)", "cell": {"name": "cell 2, site 143", "atoms_with_no_defect": "In36 Ga12 Zn24 O96", "side_Å": 12.87, "film's_density_g/cm³": 6.19}, "charge": "−1", "hydrogen_is": "H on metal", "metals_about_the_vacant_site_in_the_perfect_film": "In3Zn", "atoms_within_4_Å_of_the_defect_or_described_below,_by_their_numbers_in_this_cell,_xyz_in_Å": "the vacant site: -0.83 -1.04 0.65; H 167: 0.00 0.00 0.00; O 109: -1.73 -0.91 1.77; Zn 71: -0.20 -1.39 -0.93; In 22: -1.51 0.95 0.41; O 117: -1.67 -2.60 -0.88; In 26: -1.96 -3.07 1.17; In 32: -0.03 -0.60 2.95; O 80: -0.21 -0.29 -2.49; O 72: 1.76 -0.06 1.85; O 94: 1.77 -1.90 -0.73; In 29: 2.76 0.00 -0.14; O 103: 1.95 1.72 -0.97; O 88: -0.58 1.46 2.37; Zn 56: 0.91 1.34 -2.54; O 114: -1.03 2.95 -0.14; O 118: 0.09 -4.02 1.25; O 155: -2.83 0.43 -1.39; Zn 65: 1.34 1.85 2.28; O 82: -3.98 -2.14 0.87; In 33: -3.80 -0.53 2.34; In 28: -3.61 -1.78 -1.40; O 123: -3.53 1.28 0.99; Zn 49: 1.24 -3.83 -0.24; O 150: 0.71 -2.37 3.90; In 24: -2.01 0.52 -3.41; In 30: 1.42 3.71 -0.41; In 4: -2.19 -2.97 3.98", "about_this_form": ["A wider search in r²SCAN has since found a lower form at this site and charge.", "In r²SCAN this form's highest filled level lies over the conduction edge or within 0.3 eV of it, so in a larger cell the band may take its electrons.", "Its H is bonded as at charge +1, and metals nearby trap the two further electrons. Except in Ga-rich films with no In, such forms nearly always lie over their site's form at +1 in HSE06, even with the Fermi level at the conduction edge."], "atoms": [{"line": "O 1s of atom 109", "is": "the most changed O within 4 Å", "neighbours_(and_how_many_O_each_metal_has)": "In at 2.10 Å (5 O), In at 2.18 Å (6 O), In at 2.25 Å (5 O), In at 2.32 Å (5 O)", "from_the_defect_Å": 1.45, "in_the_perfect_film": "In at 2.08 Å (5 O), In at 2.17 Å (6 O), In at 2.19 Å (6 O), In at 2.23 Å (6 O)", "moved_from_there_Å": 1.41, "initial-state_shift_in_r²SCAN_eV": -0.14, "of_which_the_change_from_the_perfect_film_eV": -0.42, "shift_with_the_hole_eV": {"r²SCAN": -0.51, "LAK": -0.54, "HSE06": -0.52}}, {"line": "Zn 2p of atom 71", "is": "the nearest metal to an H on metal", "neighbours": "O at 1.90, 1.91 and 2.04 Å; H at 1.68 Å; nearest metal Zn at 2.92 Å", "from_the_defect_Å": 1.68, "in_the_perfect_film": "O at 1.90, 1.94, 2.02 and 2.02 Å; nearest metal Zn at 2.83 Å", "moved_from_there_Å": 0.3, "initial-state_shift_in_r²SCAN_eV": 0.56, "of_which_the_change_from_the_perfect_film_eV": 0.44, "shift_with_the_hole_eV": {"r²SCAN": 0.21, "LAK": 0.2, "HSE06": 0.21}}, {"line": "In 3d of atom 4", "is": "a metal with a share of the trapped electrons", "neighbours": "O at 2.05, 2.10 and 2.23 Å; nearest metal In at 2.82 Å", "from_the_defect_Å": 4.08, "in_the_perfect_film": "O at 2.01, 2.08, 2.12, 2.15 and 2.22 Å; nearest metal Ga at 3.06 Å", "moved_from_there_Å": 0.8, "s_electrons_gained_in_r²SCAN": 0.2, "initial-state_shift_in_r²SCAN_eV": 0.11, "of_which_the_change_from_the_perfect_film_eV": 0.33, "shift_with_the_hole_eV": {"r²SCAN": -0.56, "LAK": -0.62, "HSE06": -0.61}}, {"line": "In 3d of atom 26", "is": "a metal with a share of the trapped electrons", "neighbours": "O at 2.12, 2.16, 2.25, 2.25 and 2.26 Å; nearest metal In at 2.82 Å", "from_the_defect_Å": 2.38, "in_the_perfect_film": "O at 2.14, 2.18, 2.21, 2.23, 2.24 and 2.24 Å; nearest metal Zn at 3.00 Å", "moved_from_there_Å": 0.21, "s_electrons_gained_in_r²SCAN": 0.07, "initial-state_shift_in_r²SCAN_eV": -0.22, "of_which_the_change_from_the_perfect_film_eV": -0.23, "shift_with_the_hole_eV": {"r²SCAN": -0.68, "LAK": -0.75, "HSE06": -0.76}}], "other_atoms_within_4_Å": {"columns": "the atom (and its neighbours), its distance from the defect in Å, its initial-state shift in r²SCAN, and the change in that from the perfect film, in eV", "rows": ["In 22 (5 O and 1 H, was 5 O) 1.83 -0.15 -0.10", "O 117 (In2Zn, was In2GaZn) 2.34 -0.20 -0.17", "In 32 (5 O, was 6 O) 2.47 0.10 0.36", "O 80 (In2Zn2) 2.51 -0.42 -0.20", "O 72 (In2Zn2) 2.55 0.36 0.26", "O 94 (In2Zn2) 2.69 0.49 0.02", "In 29 (5 O) 2.76 0.62 0.09", "O 103 (In2Zn) 2.77 0.24 -0.01", "O 88 (In3Zn2, was In3Zn) 2.85 -0.61 -0.05", "Zn 56 (4 O) 3.01 0.15 0.00", "O 114 (In3Zn, was In2Zn) 3.13 -0.20 -0.18", "O 118 (In2Zn2) 3.18 -0.05 -0.14", "O 155 (In4) 3.18 0.12 -0.25", "Zn 65 (4 O) 3.23 -0.01 -0.01", "O 82 (In4) 3.34 -0.44 -0.32", "In 33 (6 O) 3.46 -0.21 -0.10", "In 28 (6 O) 3.53 -0.16 -0.32", "O 123 (In3Zn) 3.58 -0.11 -0.14", "Zn 49 (4 O) 3.58 0.32 -0.10", "O 150 (InGaZn) 3.83 0.13 0.36", "In 24 (6 O) 3.99 -0.56 -0.16", "In 30 (5 O, was 4 O) 3.99 0.12 -0.05"]}, "initial-state_shifts_in_r²SCAN_of_the_cell's_95_O": {"mean_change_from_the_perfect_film_of_the_13_within_4_Å_eV": -0.1, "greatest_eV": {"here": 0.98, "at_the_same_sites_in_the_perfect_film": 1.02}, "number_over_+0.8_eV": {"here": 1, "at_the_same_sites_in_the_perfect_film": 1}}, "rough_addition_to_the_shifts_beside_the_defect_if_it_were_alone,_with_no_background_or_free_carriers,_as_a_point_charge_in_the_film's_calculated_static_permittivity_eV": -0.19, "mean_seconds_for_one_hole_on_16_vCPUs,_with_the_last_two_starting_from_r²SCAN's_orbitals": {"the start in PBEsol": 263, "r²SCAN": 434, "LAK": 542, "HSE06": 2840}, "run_times": ["r²SCAN ground state, with core levels and field gradients, in VASP, 2 runs (168 atoms): 549 to 634 s each on 16 vCPUs (AMD EPYC, Intel Xeon).", "single points with a core hole in r²SCAN, then LAK, then HSE06, in VASP, 4 runs (168 atoms): 2,389 to 5,065 s each on 16 vCPUs (AMD EPYC).", "LAK ground state, with core levels and field gradients, in VASP (168 atoms): 808 s on 16 vCPUs (Intel Xeon).", "HSE06 ground state, with core levels and field gradients, in VASP (168 atoms): 3,428 s on 16 vCPUs (Intel Xeon)."]}